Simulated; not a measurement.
{"formula": "Rb2MgSnSe4", "space_group": "I-42m", "property": "Bader charges", "method": {"name": "r²SCAN+rVV10, with Bader's analysis of the density", "program": "our DFT code", "known_error": "In our tests on over 100 crystals, our DFT code's and VASP's mean charges of an element differed by 0.01 e in the median, and by about 0.3 e at most, in perchlorates, where our DFT code's match a calculation with all the electrons."}, "notes": ["A Bader charge is not an oxidation state: in a salt it's usually smaller, and in an alloy it also counts how the atoms share the space.", "Our own script averages the atoms' charges, and gives any maximum of the density on a bond between two like atoms of a non-metal or metalloid to those atoms.", "The values leave out spin–orbit coupling.", "The remaining notes are on the crystal's structure and ground state.", "The gap in r²SCAN+rVV10 is typically 20 to 30% too narrow, by our tests.", "With spin–orbit coupling a gap in r²SCAN+rVV10 is usually too narrow, so it needn't be nearer the real one than the gap without."], "values": {"mean_charges_e": {"Rb": 0.8, "Mg": 1.64, "Sn": 1.26, "Se": -1.12}, "mean_basin_volumes_Å3": {"Rb": 25.6, "Mg": 7.1, "Sn": 20.5, "Se": 39.2}}, "structure": {"cell": {"a": 8.284, "c": 6.87}, "sites": [["Rb", "4c", 0, 0.5, 0], ["Mg", "2a", 0, 0, 0], ["Sn", "2b", 0, 0, 0.5], ["Se", "8i", 0.1651, 0.1651, 0.2582]], "relaxed_in": "r²SCAN+rVV10", "starting_structure": "a calculated one, made by putting other elements into a structure from the Materials Project or the Crystallography Open Database and relaxing it with the learned potential PET-OMat"}, "ground_state": {"method": "r²SCAN+rVV10", "program": "our DFT code", "energy_above_hull_meV_per_atom": 0, "magnetic_order": "none"}, "run_times": {"this_property": ["Our DFT code, r²SCAN+rVV10 single point with Bader charges (8 atoms, 192 k-points): 50 s on 4 vCPUs (Intel Xeon)."]}}